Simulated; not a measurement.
{"formula": "AgFeF5", "space_group": "C2/c", "property": "band gap and magnetic moments under pressure", "method": {"name": "r²SCAN+U (U = 2.5 eV on Fe), from cells of slightly less and more volume with the shape and atoms relaxed, at 0 K", "program": "dft", "known_error": "In our tests of r²SCAN on nine mostly stiff crystals without moments, the gap's dE/d ln V was on average 1.0 eV from the measured one and its dE/dP 7 meV per GPa, though a soft crystal's error per GPa can be many times that, and those tests say nothing of a magnet's slopes."}, "notes": ["The remaining notes are on the crystal's structure and ground state.", "r²SCAN+U can choose the wrong magnetic order, or give one to a crystal that really has none."], "caution": "Some of these results are doubtful; see the notes after them.", "structure": {"cell": {"a": 7.322, "b": 7.829, "c": 7.677, "beta": 115.61}, "sites": [["Ag", "4a", 0, 0, 0], ["Fe", "4b", 0, 0.5, 0], ["F", "4e", 0, 0.4649, 0.25], ["F", "8f", 0.0289, 0.2608, 0.9776], ["F", "8f", 0.2086, 0.0273, 0.3774]], "relaxed_in": "r²SCAN+U (U = 2.5 eV on Fe)", "starting_structure": "a calculated one, made by putting other elements into a structure from the Materials Project or the Crystallography Open Database and relaxing it with the learned potential PET-OMat"}, "values": {"gap_slope_with_pressure_meV_per_GPa": null, "gap_slope_with_log_volume_eV": null, "least_direct_gap_slope_with_log_volume_eV": 0.95, "log_moment_slope_with_log_volume": -0.05, "hydrostatic_bulk_modulus_GPa": 28.4}, "ground_state": {"method": "r²SCAN+U", "program": "dft", "energy_above_hull_meV_per_atom": 19, "band_gap_eV": 1.21, "magnetic_order": "antiferromagnetic"}, "notes_on_the_results": {"notes": ["With 2% less and more volume (steps of 0.02 in ln V), and the shape and atoms relaxed, in the same magnetic order, the pressure changes by +0.58 and −0.56 GPa, which is a bulk modulus of 28.4 GPa. Each 1% of volume changes a by 0.22%, b by 0.43% and c by 0.34%, and the angles too.", "The r²SCAN+U gap changes by −11 meV when squeezed and by +2 meV when stretched. Those make no single slope, as the bottom of the conduction bands moves to another k-point when stretched. The squeezed side alone gives a dE/d ln V of 0.53 eV and the stretched side 0.10, and neither counts as a result.", "The least direct gap changes by −15 meV when squeezed and by +23 meV when stretched, so its dE/d ln V is 0.95 eV and its dE/dP is −33.3 meV per GPa. The two sides differ, so that slope is rough.", "The integral of the spin density's size, which is 0.77 μB per atom, changes by +0.10% when squeezed and by −0.11% when stretched, so d ln m/d ln V is −0.05.", "A slope of under 1 eV in the volume is within the method's error, so even its sign is unsure.", "The remaining notes are on the crystal's structure and ground state.", "The crystal has moments on Ag, which has no U, and in our tests on such compounds the gap in r²SCAN+U was typically a third of HSE06's."]}, "run_times": {"this_property": ["r²SCAN+U relaxation in a fixed cell, 9 runs (14 atoms, 243 k-points, spin-polarised): from 29 s (2 steps) to 63 s (4 steps) on 16 vCPUs (AMD EPYC), summing to 7.5 min.", "r²SCAN+U single point with band energies, 3 runs (14 atoms, 243 k-points, spin-polarised): from 24 s to 27 s (both of those: bands at 87 k-points) on 16 vCPUs (AMD EPYC), summing to 77 s.", "Together these used 2.4 vCPU-hours."]}}